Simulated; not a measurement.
{"title": "Cd dissolved in Ti", "series": ["Cd in elemental metals, on the host's site", "Guests in Ti, on the host's site"], "method": "Plane-wave PAW DFT in our DFT code, in a neutral periodic cell of the ideal crystal, of fixed size, at 0 K, with no zero-point energy or spin–orbit coupling. The learned potential PET-OMat-S 1.0 proposed starting structures, and gives none of the values. r²SCAN relaxed them with quicker settings: a 2×2×2 k-mesh, a smearing of 0.2 eV, coarser grids, larger cores for a host's late metals, and plane waves that fade out around 390 eV. r²SCAN's energies are single points at those structures, on a 6×6×5 mesh (interpolated from a coarser one) with that cutoff at 390 eV and a search for lower electronic and magnetic states, and are extrapolated from a smearing of 0.1 eV to none. PBEsol, RPBE and optB86b-vdW gave single points on the coarse mesh, with spin only where r²SCAN has moments and with those structures stretched to each one's own lattice, and take r²SCAN's correction for the mesh.", "definitions": "A solution energy is that of putting one guest atom in the crystal, and is positive where that costs energy. The guest comes from hexagonal close-packed Cd. A removed host atom joins the host. A relaxation volume is by how much the defect would swell the crystal at a fixed shape (which the bulk modulus also assumes), from the cell's pressure. The strain energy is roughly what that swelling would take off the solution energy, and hasn't been taken off. A route's highest saddle includes the making of any vacancy, and so is its activation energy in equilibrium, along its easiest direction. Routes and sites that aren't listed aren't compared, and may be lower.", "known_errors": "These solution energies haven't been checked against measurements. In metals, solutes' activation energies by vacancies were on average 6% off the measured ones, and their differences 74%. That misses our mark for the differences. In tests, a final mesh 1.6 times as dense moved 9 solution energies by 0.03 eV on average (0.9% of their size, and 0.06 eV at most). Cells of twice the size moved 15 solution energies by 0.05 eV on average (1.4% of their size, and 0.19 eV at most). VASP in our DFT code's place moved 9 solution energies by 0.01 eV on average (0.3% of their size, and 0.03 eV at most).", "doubts": ["Some of these results are doubtful; see the notes after them."], "host": {"name": "Ti", "structure": "hexagonal close-packed", "space_group": "P6_3/mmc (194)", "r²SCAN lattice constants, Å": [2.936, 2.936, 4.639], "r²SCAN bulk modulus, GPa": 117, "supercell": "96 sites, at least 11.74 Å from their images"}, "sites": {"on the Ti site": {"solution energy, eV": {"r²SCAN": 0.16, "PBEsol": 0.12, "RPBE": 0.27, "optB86b-vdW": 0.17}, "agreement": "r²SCAN, PBEsol, RPBE and optB86b-vdW put it from 0.12 to 0.27 eV, a spread of 94% of r²SCAN's value.", "in r²SCAN": {"guest's nearest atoms' distances, Å": {"Ti": [2.91, 2.91, 2.91, 2.91, 2.91, 2.91, 2.95, 2.95, 2.95, 2.95, 2.95, 2.96]}, "guest's moment, μB": 0.0, "relaxation volume, Å³": 2.5, "those distances in the perfect crystal, Å": {"Ti": [2.87, 2.87, 2.87, 2.87, 2.87, 2.87, 2.94, 2.94, 2.94, 2.94, 2.94, 2.94]}, "guest's distance from the site, Å": 0.0, "largest move of a host atom, Å": 0.06, "strain energy of the fixed cell, eV": 0.0, "atoms around the guest (x y z from it, Å)": "Ti 0.00 1.72 2.35; Ti -1.49 -0.86 2.35; Ti -1.49 -0.86 -2.35; Ti 0.00 1.72 -2.35; Ti 1.49 -0.86 2.35; Ti 1.49 -0.86 -2.35; Ti 2.95 0.04 0.00; Ti -1.44 -2.57 0.00; Ti -1.51 2.54 0.00; Ti 1.44 -2.58 0.00; Ti 1.51 2.54 0.00; Ti -2.96 0.04 0.00"}}}, "compared": {"each route's highest saddle over the guest on its lowest site, eV": {"by vacancies": {"r²SCAN": 2.82, "PBEsol": 2.65, "RPBE": 2.6, "optB86b-vdW": 2.62}}}, "notes_on_the_results": {"doubts": ["The route by vacancies has doubts, which its own record lists."]}, "run_times": ["r²SCAN relaxation of the perfect supercell, in our DFT code (96 atoms): 96 s on 16 vCPUs (AMD EPYC).", "r²SCAN single points at the full cutoff, on the fine mesh with a search for lower electronic states, and on the coarse mesh, in our DFT code (96 atoms): 514 s on 16 vCPUs (AMD EPYC).", "single points in PBEsol, RPBE, optB86b-vdW, in our DFT code (96 atoms): 118 s on 8 vCPUs (AMD EPYC).", "relaxations of a reference crystal or molecule in each functional, in our DFT code, 4 runs (2 atoms): 6 to 20 s each on 8 vCPUs (AMD EPYC, AMD EPYC 9755, Intel Xeon 6975P-C).", "a search for single sites' forms with the learned potential PET-OMat-S 1.0, which only proposes structures (96 atoms): 46 s on 4 vCPUs (AMD EPYC).", "r²SCAN relaxations of one site, in our DFT code (96 atoms): 204 s on 8 vCPUs (AMD EPYC 9755).", "r²SCAN single points at the full cutoff, on the fine mesh with a search for lower electronic states, and on the coarse mesh, in our DFT code (96 atoms): 40 s on one H100.", "single points in PBEsol, RPBE, optB86b-vdW, in our DFT code (96 atoms): 14 s on one H100."]}